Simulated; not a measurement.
{"film": "amorphous InGaZnO₄ of low density (5.53 g/cm³)", "defect": "none", "method": "Plane-wave PAW DFT in VASP 6.6.1, with the potentials In_d, Ga_d_GW, Zn, O and H, at 450 eV, in a periodic amorphous cell of about 72 metal atoms, made self-consistent at the one k-point (¼, ¼, ¼). Each run begins with a rough one in PBEsol, which in a charged cell gives a BRMIX warning, as it starts from neutral atoms. Every run is a single point at a structure that r²SCAN relaxed in our DFT code, in a cell that a learned potential had quenched. r²SCAN and LAK are meta-GGAs, and HSE06 is a screened hybrid. A quadrupole coupling, as NMR sees it, is C_Q = eQV_zz/h, where V_zz is the largest principal value in size of the electric field gradient at the nucleus, with the atoms at rest and no spin. η is that tensor's asymmetry, from 0 to 1, and near 1 the sign of C_Q means little. Q is 2.85783 for ²H, −25.58 for ¹⁷O, 772 for ¹¹⁵In, 107 for ⁷¹Ga and 122 for ⁶⁷Zn, in mb (Pyykkö, Mol. Phys. 116, 1328, 2018), the last good to 8%. The cores are frozen, so their polarisation is left out. Semicore r²SCAN frees the s and p shells under the metals' d shells, with their _sv_GW potentials at 520 eV. In, Ga and Zn count as bonded to O within 2.65, 2.35 and 2.5 Å, and to H within 2.45, 2.2 and 2.25, and H to O within 1.3.", "film's_making": "The film is modelled by 8 cubic, periodic and stoichiometric cells of 168 atoms, with no surface and no hydrogen of their own. A learned potential cooled each from a melt, at 10 K/ps from 1,900 to 700 K, in a swollen box that it then released, which left it less dense, with wider voids. r²SCAN relaxed the cells to zero pressure, though a cube keeps a shear stress of about 1 GPa, and aged them: it put a vacancy (neutral, and +2) or a proton at each O, or a hydride beside each metal atom, relaxed, undid that and relaxed again, and kept any form that was over 0.04 eV lower with no O–O or metal–metal bond. A wider search can still find lower ones. A sputtered or ALD film isn't made so, and its structure may differ.", "known_errors": "Against PySCF's r²SCAN with all electrons in 11 small molecules, the gradients at In, Ga and Zn were on average 10 to 12% too small with the usual potentials, and 2 to 4% with semicore ones, which free the next s and p shells. With either they were about 4% too small at O, and 3% too large at H. In four cells of amorphous InGaZnO₄, semicore potentials raised In's by 10%, Ga's by 9% and Zn's by 4%. No value here is corrected for that. In five defects' cells with the usual potentials, a cutoff of 600 eV or four k-points moved an element's in r²SCAN by under 1% on average. No larger cell was tried, and no second code has repeated a film.", "lab_check": "Against seven measured couplings of Zn, Ga and O in crystalline oxides and hydroxides, r²SCAN's median miss was 20%, which misses our bar of 15%, LAK's 20% and HSE06's 18%. r²SCAN's were 20 to 26% too small at three Ga, 43% at the one Zn, and up to 17% too large at three O. With semicore potentials, which we tried afterwards, its median miss was 18%. We found none at In or H, or in a film.", "series": "Quadrupole couplings: perfect cells of amorphous InGaZnO₄ of low density (5.53 g/cm³)", "cell": {"name": "cell 4", "atoms": "In24 Ga24 Zn24 O96", "side_Å": 13.16, "film's_density_g/cm³": 5.53}, "¹¹⁵In": {"columns": "the atom (and its neighbours), its shortest and longest bonds in Å, C_Q in MHz in r²SCAN, LAK, HSE06 and semicore r²SCAN, and η in r²SCAN", "rows": ["0 (6 O) 2.04 2.59 -395 -391 -417 -419 0.25", "1 (5 O) 2.05 2.39 226 222 239 251 0.47", "2 (6 O) 2.03 2.42 -193 -191 -202 -212 0.74", "3 (5 O) 2.01 2.20 -139 -137 -147 -135 0.47", "4 (6 O) 2.11 2.40 219 217 230 232 0.64", "5 (5 O) 2.07 2.16 260 256 274 298 0.46", "6 (5 O) 2.03 2.17 208 207 220 225 0.99", "7 (5 O) 2.07 2.23 125 124 133 140 0.84", "8 (5 O) 2.11 2.17 181 179 191 204 0.60", "9 (5 O) 2.01 2.32 268 262 286 304 0.92", "10 (5 O) 2.01 2.22 -267 -265 -284 -295 0.96", "11 (5 O) 2.06 2.22 -242 -239 -258 -265 0.47", "12 (6 O) 2.10 2.30 204 202 214 216 0.40", "13 (5 O) 2.04 2.24 -381 -379 -403 423 0.99", "14 (6 O) 2.09 2.59 -189 -188 -199 -193 0.38", "15 (5 O) 2.01 2.28 314 310 331 362 0.64", "16 (5 O) 2.09 2.16 218 215 229 244 0.65", "17 (5 O) 2.05 2.43 -209 -205 -222 -226 0.50", "18 (6 O) 2.09 2.41 -145 -143 -153 -161 0.49", "19 (6 O) 2.15 2.32 120 118 127 128 0.31", "20 (5 O) 2.10 2.27 255 251 271 292 0.56", "21 (6 O) 2.09 2.43 223 220 234 245 0.69", "22 (5 O) 2.03 2.29 -216 -213 -227 -231 0.63", "23 (5 O) 2.05 2.27 236 233 251 257 0.98"], "mean_size_of_C_Q_MHz": {"all": {"r²SCAN": 226, "LAK": 224, "HSE06": 239, "semicore r²SCAN": 248}, "the 16 with 5 O": {"r²SCAN": 234, "LAK": 231, "HSE06": 248, "semicore r²SCAN": 259}, "the 8 with 6 O": {"r²SCAN": 211, "LAK": 209, "HSE06": 222, "semicore r²SCAN": 226}}}, "⁷¹Ga": {"columns": "the atom (and its neighbours), its shortest and longest bonds in Å, C_Q in MHz in r²SCAN, LAK, HSE06 and semicore r²SCAN, and η in r²SCAN", "rows": ["24 (5 O) 1.88 2.29 6.6 6.7 7.0 6.8 0.55", "25 (4 O) 1.84 1.89 14.6 14.6 15.1 16.1 0.14", "26 (4 O) 1.83 1.86 18.1 18.0 18.7 19.9 0.44", "27 (4 O) 1.83 1.87 -5.3 -5.2 -5.5 -6.0 0.71", "28 (4 O) 1.80 1.93 17.6 17.7 18.4 19.4 0.51", "29 (4 O) 1.83 1.85 8.8 8.7 9.0 -9.1 0.88", "30 (4 O) 1.83 1.86 -12.1 -12.2 -12.6 -13.6 0.54", "31 (4 O) 1.84 1.92 13.3 13.4 13.7 14.8 0.44", "32 (4 O) 1.84 1.88 -13.0 -13.0 -13.5 -14.6 0.54", "33 (4 O) 1.84 1.87 -10.2 -10.3 -10.8 -11.5 0.97", "34 (4 O) 1.85 1.87 7.4 7.5 7.8 8.3 0.90", "35 (4 O) 1.80 1.87 -17.5 -17.6 -18.3 -19.1 0.98", "36 (4 O) 1.84 1.86 7.8 7.8 8.0 8.8 0.67", "37 (4 O) 1.83 1.88 10.1 10.0 10.3 11.3 0.23", "38 (4 O) 1.82 1.91 -18.4 -18.5 -19.4 -20.0 0.81", "39 (4 O) 1.78 1.92 -26.6 -26.7 -27.8 -28.9 0.85", "40 (4 O) 1.82 1.88 25.4 25.5 26.4 27.5 0.54", "41 (4 O) 1.83 1.93 20.5 20.5 21.3 22.2 0.36", "42 (4 O) 1.81 1.87 19.2 19.2 19.9 20.3 0.59", "43 (4 O) 1.84 1.87 -11.6 -11.6 -12.1 -13.0 0.47", "44 (4 O) 1.80 1.90 -15.4 -15.4 -16.1 -16.5 0.60", "45 (5 O) 1.88 2.00 6.2 6.2 6.5 -6.5 0.98", "46 (4 O) 1.77 1.93 -25.9 -26.0 -27.3 -28.1 0.63", "47 (4 O) 1.81 1.90 15.2 15.1 15.7 17.0 0.87"], "mean_size_of_C_Q_MHz": {"all": {"r²SCAN": 14.5, "LAK": 14.5, "HSE06": 15.1, "semicore r²SCAN": 15.8}, "the 22 with 4 O": {"r²SCAN": 15.2, "LAK": 15.2, "HSE06": 15.8, "semicore r²SCAN": 16.6}}}, "⁶⁷Zn": {"columns": "the atom (and its neighbours), its shortest and longest bonds in Å, C_Q in MHz in r²SCAN, LAK, HSE06 and semicore r²SCAN, and η in r²SCAN", "rows": ["48 (4 O) 1.88 2.15 33.8 34.3 34.2 34.6 0.38", "49 (4 O) 1.88 2.06 -26.4 -26.7 -27.6 -27.1 0.65", "50 (5 O) 1.92 2.23 -13.3 -13.5 -13.9 -13.1 0.22", "51 (4 O) 1.89 2.01 -19.4 -19.6 -20.1 -18.8 0.86", "52 (4 O) 1.89 2.31 37.4 37.9 37.9 38.5 0.09", "53 (4 O) 1.85 2.12 29.4 29.8 29.9 30.3 0.69", "54 (4 O) 1.89 2.16 39.2 39.8 39.4 40.8 0.21", "55 (4 O) 1.92 2.10 21.6 21.9 22.1 22.4 0.90", "56 (4 O) 1.88 2.02 -19.3 -19.5 -19.9 -20.3 0.85", "57 (4 O) 1.91 2.20 -38.2 -38.8 -39.4 -39.1 0.88", "58 (4 O) 1.93 2.01 -17.3 -17.5 -17.9 -17.5 0.79", "59 (4 O) 1.90 2.05 23.1 23.5 23.4 23.8 0.58", "60 (4 O) 1.92 1.98 16.4 16.5 16.9 16.4 0.75", "61 (4 O) 1.96 2.00 20.0 20.3 20.1 21.1 0.45", "62 (4 O) 1.96 2.06 29.3 29.9 29.7 30.6 0.46", "63 (4 O) 1.88 2.07 28.2 28.7 28.7 29.2 0.64", "64 (4 O) 1.96 2.04 -11.0 -11.1 -11.3 -11.6 0.70", "65 (4 O) 1.96 2.26 30.1 30.9 30.6 31.9 0.27", "66 (4 O) 1.94 2.02 19.1 19.5 19.5 19.8 0.89", "67 (4 O) 1.92 2.03 -12.9 -13.1 -13.3 -13.1 0.92", "68 (4 O) 1.91 2.06 -9.3 -9.3 -9.7 -9.1 0.45", "69 (4 O) 1.94 2.16 -22.0 -22.3 -23.2 -22.7 0.77", "70 (4 O) 1.89 2.06 -21.3 -21.5 -22.3 -21.5 0.81", "71 (5 O) 1.90 2.27 -21.4 -21.8 -22.4 -21.3 0.66"], "mean_size_of_C_Q_MHz": {"all": {"r²SCAN": 23.3, "LAK": 23.6, "HSE06": 23.9, "semicore r²SCAN": 23.9}, "the 22 with 4 O": {"r²SCAN": 23.8, "LAK": 24.2, "HSE06": 24.4, "semicore r²SCAN": 24.5}}}, "¹⁷O": {"columns": "the atom (and its neighbours), its shortest and longest bonds in Å, C_Q in MHz in r²SCAN, LAK, HSE06 and semicore r²SCAN, and η in r²SCAN", "rows": ["72 (In3) 2.06 2.10 3.77 3.49 3.90 3.78 0.60", "73 (InGaZn) 1.78 2.15 5.35 4.97 5.55 5.35 0.86", "74 (In3Zn) 1.98 2.32 -2.46 -2.34 -2.60 -2.46 0.49", "75 (InGaZn2) 1.87 2.30 -1.90 -1.73 -1.99 -1.92 0.46", "76 (In3) 2.01 2.59 4.80 4.28 5.13 4.81 0.30", "77 (InGaZn) 1.80 2.17 4.75 4.45 4.91 4.75 0.69", "78 (GaZn3) 1.84 2.14 -4.16 -4.08 -4.25 -4.17 0.54", "79 (In4) 2.06 2.42 3.45 3.19 3.65 3.43 0.58", "80 (GaZn2) 1.77 1.94 5.36 4.99 5.53 5.36 0.95", "81 (In2Zn) 1.90 2.16 4.87 4.46 5.14 4.87 0.55", "82 (In2Ga2) 1.87 2.59 -2.38 -2.27 -2.46 -2.39 0.85", "83 (GaZn2) 1.83 1.88 3.78 3.39 4.01 3.79 0.37", "84 (InGaZn2) 1.87 2.21 -1.99 -1.87 -2.14 -2.01 0.73", "85 (In2Ga) 1.87 2.11 2.44 2.27 2.56 2.44 0.86", "86 (InGaZn) 1.81 2.13 2.56 2.32 2.74 2.56 0.91", "87 (In2Zn2) 1.91 2.27 3.47 3.20 3.64 3.47 0.42", "88 (Ga2Zn) 1.87 1.99 3.73 3.52 3.87 3.73 0.69", "89 (InGaZn) 1.83 2.06 6.22 5.81 6.40 6.19 0.09", "90 (GaZn3) 1.88 2.07 -2.60 -2.47 -2.74 -2.61 0.74", "91 (In2Zn) 1.92 2.08 -4.60 -4.19 -4.89 -4.58 0.74", "92 (In3Ga) 1.93 2.43 2.82 2.57 2.96 2.81 0.70", "93 (In3) 2.03 2.10 3.67 3.29 3.95 3.67 0.61", "94 (InZn2) 1.85 2.03 4.94 4.40 5.22 4.95 0.22", "95 (Ga2Zn) 1.83 1.97 -5.03 -4.70 -5.25 -5.05 0.88", "96 (InGaZn) 1.85 2.06 4.86 4.46 5.09 4.86 0.48", "97 (Ga2Zn2) 1.91 2.16 3.69 3.56 3.79 3.70 0.70", "98 (Zn5) 2.00 2.31 2.78 2.59 2.87 2.77 0.50", "99 (InGa2) 1.83 2.22 5.54 5.16 5.74 5.56 0.78", "100 (In2GaZn) 1.87 2.43 -2.72 -2.59 -2.86 -2.72 0.81", "101 (InGaZn) 1.87 2.11 5.15 4.73 5.41 5.16 0.39", "102 (InGaZn2) 1.91 2.09 2.35 2.15 2.47 2.37 0.29", "103 (InGa2) 1.83 2.16 3.84 3.51 4.05 3.86 0.85", "104 (GaZn2) 1.81 1.94 3.97 -3.57 4.20 3.99 0.95", "105 (Ga2Zn) 1.87 1.94 5.40 5.04 5.54 5.40 0.57", "106 (InGaZn) 1.83 2.11 5.36 5.03 5.56 5.36 0.70", "107 (Ga3) 1.89 1.92 5.44 5.18 5.55 5.45 0.22", "108 (In2Ga) 1.87 2.17 3.21 2.93 3.39 3.21 0.79", "109 (InGa2) 1.86 2.13 6.36 5.86 6.62 6.37 0.25", "110 (In2Ga) 1.80 2.27 5.11 4.71 5.34 5.12 0.69", "111 (InGa2) 1.84 2.18 5.31 4.93 5.56 5.32 0.23", "112 (InGaZn2) 1.86 2.16 3.22 3.03 3.34 3.21 0.72", "113 (InGa) 1.80 2.01 5.58 5.21 5.83 5.59 0.36", "114 (InGa2Zn) 1.86 2.29 -1.70 -1.65 -1.76 -1.70 0.53", "115 (In2Ga) 1.83 2.13 5.87 5.47 6.09 5.86 0.51", "116 (In2Ga) 1.92 2.14 4.77 4.31 5.06 4.77 0.46", "117 (In2Zn2) 1.99 2.16 -1.84 -1.71 -1.95 -1.85 0.37", "118 (Ga2Zn) 1.86 1.96 5.59 5.35 5.74 5.59 0.11", "119 (GaZn2) 1.83 1.90 5.38 5.00 5.57 5.37 0.34", "120 (In2Ga) 1.84 2.13 4.55 4.26 4.76 4.56 0.38", "121 (InGaZn) 1.84 2.15 5.62 5.40 5.72 5.61 0.47", "122 (InGa2) 1.84 2.15 5.25 4.86 5.46 5.25 0.48", "123 (In2Ga) 1.87 2.10 5.36 4.91 5.64 5.36 0.61", "124 (In2GaZn) 1.87 2.53 3.83 3.55 4.02 3.84 0.37", "125 (Ga2Zn) 1.84 2.05 4.82 4.54 4.93 4.83 0.35", "126 (In2GaZn) 1.86 2.23 -2.39 -2.39 -2.40 -2.41 0.27", "127 (Ga2Zn) 1.83 1.99 5.70 5.36 5.85 5.70 0.47", "128 (InGa2) 1.85 2.28 5.63 5.28 5.85 5.64 0.44", "129 (Ga2Zn) 1.88 1.97 5.36 5.02 5.58 5.37 0.80", "130 (In2GaZn) 1.86 2.40 -1.78 -1.62 1.92 -1.78 0.97", "131 (In4) 2.16 2.21 2.46 2.18 2.71 2.47 0.05", "132 (InGaZn2) 1.90 2.22 3.07 2.83 3.20 3.06 0.53", "133 (InGa2) 1.85 2.18 5.15 4.80 5.40 5.16 0.73", "134 (InGaZn) 1.87 2.01 5.74 5.19 6.00 5.74 0.17", "135 (InGa2) 1.84 2.18 5.74 5.26 5.96 5.74 0.35", "136 (Ga2Zn) 1.85 1.96 5.20 4.87 5.36 5.21 0.47", "137 (InGaZn2) 1.91 2.23 1.77 1.74 1.81 1.78 0.82", "138 (In2GaZn) 1.89 2.16 0.78 0.72 0.83 0.78 0.49", "139 (In2Zn2) 1.94 2.32 1.01 0.95 1.08 1.01 0.91", "140 (InGaZn) 1.83 2.11 4.35 3.95 4.55 4.36 0.72", "141 (InGaZn) 1.85 2.10 4.90 4.60 5.06 4.90 0.36", "142 (In3) 2.03 2.19 -2.83 -2.62 -2.98 -2.82 0.46", "143 (InGaZn2) 1.84 2.23 -3.13 -3.07 -3.16 -3.13 0.78", "144 (In2Ga) 1.88 2.13 4.65 4.10 4.91 4.65 0.57", "145 (InGaZn) 1.85 2.08 3.69 3.41 3.85 3.70 0.67", "146 (In3Zn) 2.04 2.28 3.51 3.34 3.64 3.49 0.21", "147 (InGaZn) 1.84 2.07 4.83 4.26 5.13 4.82 0.59", "148 (InGaZn2) 1.94 2.27 -3.95 -3.78 -4.18 -3.94 0.41", "149 (In2GaZn) 1.85 2.39 -3.33 -3.13 -3.45 -3.33 0.66", "150 (In2Zn3) 1.98 2.32 -1.54 -1.48 -1.61 -1.54 0.46", "151 (InGa2) 1.83 2.08 5.62 5.10 5.88 5.61 0.60", "152 (InZn3) 1.99 2.20 -1.73 -1.66 -1.74 -1.71 0.61", "153 (InGaZn) 1.82 2.15 5.86 5.49 6.08 5.86 0.41", "154 (In3Zn) 2.06 2.23 4.04 3.77 4.26 4.01 0.50", "155 (InGaZn) 1.82 2.05 3.97 3.63 4.15 3.96 0.82", "156 (In2Zn2) 1.89 2.19 -1.58 -1.54 -1.64 -1.57 0.64", "157 (Ga2Zn) 1.86 2.20 6.43 6.05 6.63 6.45 0.30", "158 (InZn3) 1.93 2.11 2.02 1.95 2.10 2.00 0.32", "159 (InGa2) 1.84 2.23 5.15 4.80 5.31 5.16 0.95", "160 (In3) 2.07 2.22 3.65 3.40 3.88 3.66 0.74", "161 (Ga2Zn) 1.84 1.98 4.92 4.48 5.15 4.93 0.87", "162 (InGaZn2) 1.88 2.26 3.19 3.02 3.30 3.19 0.16", "163 (In2Ga) 1.82 2.18 3.99 3.66 4.18 3.98 0.70", "164 (In2Zn) 1.90 2.09 2.56 2.23 2.75 2.56 0.74", "165 (In2Zn) 2.03 2.07 4.94 4.45 5.25 4.94 0.30", "166 (In2GaZn) 1.87 2.41 -2.35 -2.33 -2.39 -2.36 0.41", "167 (In2Ga) 1.84 2.16 4.61 4.20 4.84 4.60 0.46"], "mean_size_of_C_Q_MHz": {"all": {"r²SCAN": 4.01, "LAK": 3.72, "HSE06": 4.18, "semicore r²SCAN": 4.01}, "the 60 with 3 metals": {"r²SCAN": 4.8, "LAK": 4.43, "HSE06": 5.01, "semicore r²SCAN": 4.8}, "the 33 with 4 metals": {"r²SCAN": 2.63, "LAK": 2.48, "HSE06": 2.74, "semicore r²SCAN": 2.63}}}, "run_times": ["r²SCAN ground state, with core levels and field gradients, in VASP (168 atoms): 605 s on 16 vCPUs (AMD EPYC).", "LAK ground state, with core levels and field gradients, in VASP (168 atoms): 904 s on 16 vCPUs (AMD EPYC).", "HSE06 ground state, with core levels and field gradients, in VASP (168 atoms): 3,163 s on 16 vCPUs (AMD EPYC).", "semicore r²SCAN ground state, with core levels and field gradients, in VASP (168 atoms): 4,112 s on 16 vCPUs (AMD EPYC)."]}